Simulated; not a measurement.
{"formula": "Mn2PdZn9", "space_group": "C2/m", "property": "magnetocrystalline anisotropy and orbital moments", "method": {"name": "r²SCAN with spin–orbit coupling, in the projected form, by second variation, summed by tetrahedra", "program": "dft", "known_error": "On 20 ferromagnetic metals in our tests, given their measured structures and orders, it had the measured easy direction for 16 and the anisotropy constant within a factor of two for 10, but another order can reverse its sign. r²SCAN has no unique form for spins that can tilt. On 60 random magnets with small cells, in the DFT code but with smearing, older PAW data and coarser k-meshes, the spin–orbit part in its multicollinear form, which we trust less, differed from the projected form's by a median of 21%, and had the other sign for 6. In the projected form, second variation came within 10% of self-consistent runs for 56 of the 58 of those that had both."}, "notes": ["The anisotropy is for 0 K, and includes the dipolar energy. We haven't tested the orbital moments against measurements.", "The remaining notes are on the crystal's structure and ground state.", "r²SCAN can give a metal moments that are too large, or that the real one lacks, and can choose the wrong order."], "values": {"anisotropy_constant_MJ_per_m3": 0.11, "anisotropy_energy_meV_per_magnetic_atom": 0.06, "easy_axis": "b", "hard_axis": "[−0.29 0 1]", "direction_is_clear_of_the_k_point_error": true, "orbital_moments_μB": {"spins along b": {"Mn": 0.011}, "spins along [1 0 0.94]": {"Mn": 0.008}}}, "structure": {"cell": {"a": 11.594, "b": 3.719, "c": 8.683, "beta": 115.75}, "sites": [["Mn", "4i", 0.0798, 0, 0.7416], ["Pd", "2a", 0, 0, 0], ["Zn", "2d", 0, 0.5, 0.5], ["Zn", "4i", 0.1671, 0, 0.5023], ["Zn", "4i", 0.2465, 0, 0.2453], ["Zn", "4i", 0.3337, 0, 0.0059], ["Zn", "4i", 0.4157, 0, 0.7519]], "relaxed_in": "r²SCAN", "starting_structure": "a calculated one from the Alexandria database"}, "ground_state": {"method": "r²SCAN", "program": "dft", "energy_above_hull_meV_per_atom": 49, "magnetic_order": "antiferromagnetic"}, "notes_on_the_results": {"notes": ["In the calculated order, spins are parallel out to 3.72 Å, and opposed in all of the Mn–Mn pairs at 3.78 Å and in all at 4.88 Å. The real crystal's pattern can be another.", "Spin–orbit coupling is added to the collinear state by second variation. In r²SCAN the spin moments within atomic spheres are Mn ±3.71 μB.", "The easiest direction is b. Spins along [1 0 0.94] cost 0.060 meV per magnetic atom more, and along [−0.29 0 1], the hardest, 0.121. The barrier between the first two is K = 0.113 MJ/m³, to within about 0.025 from the k-points and how they are summed.", "In meV per magnetic atom, the energy along [1 0 0.94] less that along b is made of +0.007 from spin–orbit coupling in second variation with smearing, +0.002 from removing the smearing and +0.050 from the dipolar fields between the atoms (without a sample's shape). Half the change in each element's spin–orbit energy is Mn −0.004, Pd +0.005, Zn +0.007. That splits what two elements cause together equally between them, and would add up to the first part if second order were exact.", "Orbital moments are means over a site's atoms, projected on orthogonalised (Löwdin) atomic orbitals, in second variation, and positive where parallel to the atom's spin.", "The dipolar part is summed over the spin density of the run without spin–orbit coupling. It leaves out each atom's field on itself, taking an atom to be all the points that lie nearest to it. With touching spheres as the atoms, it would be +0.049 meV per magnetic atom, in place of +0.050.", "In its projected form, r²SCAN sees the spin density only along the direction that is being tested, so a tilt of the spins away from that direction has no exchange field.", "The finest k-mesh has 6,480 points. The directions' energies are summed on it by tetrahedra, which have no smearing but converge more slowly with the k-mesh. The density, the spin and orbital moments and the elements' shares have a Gaussian smearing of 0.1 eV. The PAW data and the cutoff, of 528 eV, are the defaults of the DFT code."]}, "run_times": {"this_property": ["r²SCAN single point (12 atoms, 240 k-points, spin-polarised): 1.8 min on 8 vCPUs (Intel Xeon).", "NumPy and SciPy, dipolar sum over the spin density: 14 s on 8 vCPUs (Intel Xeon).", "r²SCAN single point with force-theorem magnetic anisotropy, continued from the converged state, 2 runs (12 atoms, 240 k-points, spin-polarised): 20 min (1,920-point k-mesh for the non-self-consistent bands) and 53 min (6,480-point k-mesh for the non-self-consistent bands) on 8 vCPUs (Intel Xeon).", "Together these used 10 vCPU-hours."]}}